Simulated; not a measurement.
{"property": "adsorption energy", "adsorbate": "SiMe4", "adsorbate_name": "tetramethylsilane", "adsorbate_formula": "C4H12Si", "surface": "α-cristobalite SiO₂(101) with 4.9 single silanols per nm²", "series": ["Adsorption of trimethylsilyl compounds, Me3SiX, on α-cristobalite SiO₂(101) with 4.9 single silanols per nm², changing the group X", "Adsorption of the methylchlorosilanes on α-cristobalite SiO₂(101) with 4.9 single silanols per nm², changing the number of Cl", "Adsorption of the methylsilanes on α-cristobalite SiO₂(101) with 4.9 single silanols per nm², changing the number of methyl groups", "Adsorption of the methoxysilanes on α-cristobalite SiO₂(101) with 4.9 single silanols per nm², changing the number of methoxy groups", "Adsorption of the compounds SiX4 on α-cristobalite SiO₂(101) with 4.9 single silanols per nm², changing the ligands", "Adsorption of the compounds MMe4 on α-cristobalite SiO₂(101) with 4.9 single silanols per nm², changing the central atom M", "Adsorption of SiMe4 on hydroxylated crystalline oxides, changing the oxide", "Adsorption of SiMe4 on hydroxylated SiO₂, changing its form and face", "Adsorption of SiMe4 on the metals, nitrides and oxides that meet in selective deposition, changing the surface", "Adsorption of SiMe4 on α-cristobalite SiO₂(101), changing how the surface is ended"], "definition": "The energy of the slab with one adsorbate, less those of the relaxed clean slab and the free adsorbate, so that a negative one means binding. It has no zero-point, thermal or spin–orbit term.", "method": "Plane-wave PAW DFT, with a dipole correction and Gaussian smearing of 0.01 eV, extrapolated to none. r²SCAN+rVV10 relaxed the slabs at a cutoff of 570 eV with the Γ point. rev-vdW-DF2, RPBE-D3, HSE06-D3 and ωB97M-V are self-consistent single points on those structures, at 510 eV (570 for ωB97M-V). D3 is the dftd3 library's, with zero damping for RPBE and Becke–Johnson damping for HSE06. The free adsorbate is in a box, at Γ, relaxed from a conformer that the learned potential OrbMol chose. The DFT code's cutoffs are the middle of a smooth edge, and its single points have its search for lower electronic states. The slab's runs have no spin, and that with the adsorbate was tested for a magnetic state.", "slab": "The slab was cut from the bulk crystal, with two sheets of tetrahedra. Its lowest layers are held at the bulk's places, and their cut bonds are capped with H. Its top was annealed with the learned potential PET-MAD-S 1.6, and r²SCAN+rVV10 then chose among several forms. Its cell has 64 O, 32 Si and 16 H, and one adsorbate on one side, which is 0.61 per nm².", "search": "The learned potential PET-MAD with D3 and another learned potential proposed poses from 240 starts and 48 further moves. DFT took a few steps in 10 trials, and went on to relax 4. The search was for the whole molecule, and didn't look for its reactions, whose products may lie much lower. Starts were put in contact, so a barrier may lie between the gas and a structure here.", "known_errors": "Against 14 measured energies of small molecules on hydroxylated silica, r²SCAN+rVV10 failed our check. It missed them by 0.51 eV on average (95% of their mean), mostly binding too strongly, and changes between like cases by 0.30 eV (326%). The other methods' errors in the energies were 83% in rev-vdW-DF2, 78% in RPBE-D3, 101% in HSE06-D3 and 93% in ωB97M-V. All but one of those cases set a powder against the best site of a small patch of glass, which has deep hollows and strained Si. They leave out additions across a Si–O bond, by a rule made after the first results. On quartz, the one crystal, r²SCAN+rVV10's error was 5%. None of those adsorbates had Si. In 76 adsorptions of molecules on silicon and, less often, its oxide and nitride, mostly weak ones, the mean differences from our values corrected to CCSD(T) were 8% (0.05 eV) for r²SCAN+rVV10, 10% for rev-vdW-DF2, 12% for ωB97M-V, 15% for RPBE-D3 and 17% for HSE06-D3. In 70 random cases, two searches that were at least as thorough as this one differed by over 0.05 eV in five (by up to 1.2 eV, or about 50%), and in a sixth only one of them found a minimum with the molecule whole. So a lower structure is missed in a few per cent or more. In 25 cases, 1.3 to 2 times the area moved the energy by 0.02 eV on average (1%), and 0.19 at most. In 27 cases on nine crystalline faces, a slab half as thick again moved it by 0.01 eV on average (1%) and 0.08 at most, but on rutile TiO₂(110) the thickness moved it by up to 0.3 eV (12%).", "adsorption_energy_eV": {"r²SCAN+rVV10": -0.43, "rev-vdW-DF2": -0.37, "RPBE-D3": -0.41, "HSE06-D3": -0.49, "ωB97M-V": -0.45}, "agreement": "The 5 functionals agree on the sign. They span 0.12 eV, or 28% of r²SCAN+rVV10's value.", "in_r²SCAN+rVV10": {"geometry": {"about": "A bond here is a distance within 0.4 Å of the sum of two covalent radii, or 0.3 Å with H.", "binding": "No atom of it is within bonding distance of the surface, and it has no ordinary hydrogen bond.", "pair_that_comes_nearest_to_a_bond_ang": {"adsorbate C to surface H": 2.43}, "height_of_its_lowest_C_over_the_outermost_O_ang": 1.22, "its_most_changed_bonds_free_and_adsorbed_ang": {"Si–C": [[1.873, 1.884], [1.873, 1.871], [1.873, 1.871], [1.872, 1.871]]}, "largest_move_in_the_slab_but_for_H_ang": {"O": 0.27}, "shortest_distance_to_its_periodic_images_ang": 8.08}, "parts_of_the_energy_eV": {"straining_the_slab": 0.05, "straining_the_adsorbate": 0.01, "joining_the_two_in_those_shapes": -0.49}, "rVV10's_term_within_the_whole_eV": -0.26, "bader_charges_e": {"net_on_the_adsorbate's_atoms": 0.02}, "dipole_of_the_free_adsorbate_debye": 0.0, "shift_of_the_vacuum_level_on_adsorption_eV": -0.12, "structure": {"about": "In Å, from the slab's nearest atom, with z along the outward normal.", "cell_ang": [[12.857, 0.0, 0.0], [-2.052, 12.692, 0.0], [0.0, 0.0, 29.0]], "adsorbate": ["Si 0.89 -3.71 2.01", "C 1.49 -5.02 0.82", "H 2.46 -4.75 0.39", "H 0.80 -5.18 0.00", "H 1.62 -5.98 1.34", "C -0.67 -4.30 2.86", "H -0.49 -5.21 3.43", "H -1.06 -3.55 3.56", "H -1.46 -4.51 2.13", "C 2.23 -3.36 3.27", "H 2.50 -4.26 3.82", "H 1.91 -2.61 4.00", "H 3.13 -2.98 2.79", "C 0.50 -2.11 1.10", "H -0.36 -2.25 0.44", "H 1.36 -1.80 0.50", "H 0.27 -1.32 1.82"], "nearest_atoms_of_the_slab": ["H 0.00 0.00 0.00", "O -0.61 -3.80 -1.76", "O 3.68 -2.51 -0.74", "H 3.39 -0.13 -0.34", "O -2.20 -5.51 -0.40", "H -1.82 -6.38 -0.23", "O 0.54 -7.10 -2.18", "O 0.55 -1.44 -2.30", "O -0.16 0.60 -0.74", "O 1.92 -3.60 -2.43", "O 3.14 -6.93 -1.73", "Si 3.46 -3.22 -2.20", "H 4.59 -2.50 -0.42", "O 1.53 -8.67 -0.40", "Si -1.88 -4.81 -1.84", "O 4.30 -4.59 -2.30", "Si 0.44 -3.01 -2.69", "Si -0.31 -0.08 -2.21", "O 3.42 0.84 -0.36", "Si 1.88 -7.95 -1.81", "O -1.83 -0.52 -2.55", "Si 4.18 -6.16 -2.68", "H 1.98 -9.50 -0.20"]}}, "orbital_levels_from_the_vacuum_eV": {"about": "A thin slab's edges differ from a thick crystal's, and may be those of either face. An empty level within 1.2 eV of the vacuum is left out.", "r²SCAN+rVV10": {"clean_slab_over_the_whole_zone": {"highest_filled": -8.31, "lowest_empty": -1.59}, "free_adsorbate": {"highest_filled": -7.26}, "with_the_adsorbate_on_the_mesh": {"highest_filled": -7.32, "lowest_empty": -1.47, "shares_of_those_on_the_adsorbate": [0.99, 0.08]}}, "HSE06": {"clean_slab_over_the_whole_zone": {"highest_filled": -9.17, "lowest_empty": -1.4}, "free_adsorbate": {"highest_filled": -7.92}, "with_the_adsorbate_on_the_mesh": {"highest_filled": -7.95, "lowest_empty": -1.29, "shares_of_those_on_the_adsorbate": [0.99, 0.14]}}}, "runs_below": "They are those on the slab with its adsorbate, and any that ran out of memory. The references' had like inputs, and are left out with their warnings. The first steps were stopped after six on purpose, which the DFT code can call a failure.", "run_times": ["relaxations with a learned potential, and not DFT (129 atoms): 22 s on one shared H100.", "search for poses with the learned potential PET-MAD-S 1.6.0 and D3 (129 atoms): 1,489 s on 16 vCPUs (AMD EPYC).", "r²SCAN+rVV10 first steps from several poses in the DFT code, 3 runs (129 atoms): 224 to 531 s each on 8 vCPUs (AMD EPYC, Intel Xeon).", "r²SCAN+rVV10 relaxation, 4 runs (129 atoms): 153 to 415 s each on 8 vCPUs (AMD EPYC).", "r²SCAN+rVV10 single point (129 atoms): 229 s on 8 vCPUs (AMD EPYC).", "rev-vdW-DF2 and RPBE single points (129 atoms): 63 s on 8 vCPUs (AMD EPYC).", "HSE06 single point (129 atoms): 13 s on one H100.", "ωB97M-V single point (129 atoms): 22 s on one H200."]}